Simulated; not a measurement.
{"formula": "HfZrO4", "space_group": "P2_1", "property": "a dopant's or impurity's charge states, levels and formation energy", "of": {"defect": "C on O's site", "site": ["O", "2a", 0.0368, 0.2497, 0.7328]}, "series": ["Guests on O's site in HfZrO4 (P2_1)", "C on O's site in different crystals"], "results": {"r²SCAN": {"method": {"name": "r²SCAN supercell at one k-point, searched from several starting structures in PBEsol, corrected for its size, and set against HSE06's band edges, with the energies of the states that are stable or nearly so from a larger supercell of 192 atoms", "program": "VASP 6.6.1 for the supercells and the alignment of the band edges, and our DFT code for the host's permittivities, gap in HSE06 and competing phases, with our own scripts for the search, the relaxations and the size correction", "known_error": "As it's run here, against 16 measured levels of s and p elements on a site (12 in Si or Ge), this method was 0.09 eV off on average, or 7% of the gap (34% at worst), where guessing mid-gap is 31% off. That passed our mark. It gave no value for 2 more. The tests of the method as it's run here weren't blind: the calculation, and our rules for which values count, were refined after results on those cases had been seen, though nothing was fitted to them. Formation energies were checked only for 8 interstitial 3d metals in Si, and were 0.43 eV (16%) from measured ones on average, and mostly too low.", "formation_energies": "They are VASP's, all lowered by 0.11 eV, which is our DFT code's difference from it on single points at a charge of +1, each with its own elements. That is because VASP's PAW files here are lighter. At a charge of +6 the shifted energy still lies about 0.28 eV above our DFT code's."}, "values": {"host_band_gap_in_HSE06_eV": 5.71, "stable_charges": null, "transition_levels": [{"charges": "+6/+4", "above_valence_band_eV": 2.22, "below_conduction_band_eV": 3.49}, {"charges": "+4/+3", "above_valence_band_eV": 2.66, "below_conduction_band_eV": 3.04}, {"charges": "+3/+1", "above_valence_band_eV": 2.79, "below_conduction_band_eV": 2.92}, {"charges": "+1/0", "above_valence_band_eV": null, "below_conduction_band_eV": null}, {"charges": "0/-1", "above_valence_band_eV": null, "below_conduction_band_eV": null}, {"charges": "-1/-2", "above_valence_band_eV": 2.96, "below_conduction_band_eV": 2.75}], "formation_energy_with_fermi_level_at_valence_band_top_eV": {"+6": -11.18, "+5": -8.35, "+4": -6.75, "+3": -4.08, "+2": -1.21, "+1": 1.49, "0": null, "-1": 7.36, "-2": 10.32}, "formation_energy_with_fermi_level_in_mid_gap_eV": null, "growth_for_these_energies": {"favours_the_defect": "most", "chemical_potentials_from_elements_at_0_K_eV": {"C": 0.0, "O": -4.62}, "in_equilibrium_with": ["the phases into which the crystal would decompose, in its place", "elemental C", "solid ZrC from the Materials Project", "solid ZrO₂ from the Materials Project"]}, "unpaired_electrons": {"+6": 0, "+4": 0, "+3": 1, "+1": 1, "0": 0, "-1": 1, "-2": 0}, "capture_of_a_carrier": {"charge_before": 2, "captures": "hole", "zero_phonon_line_eV": 2.87, "relaxation_energy_eV": 1.31, "mean_phonon_energy_meV": null, "huang_rhys_factor": null, "classical_barrier_to_nonradiative_capture_eV": null, "emission_peak_if_radiative_eV": 1.56, "emission_width_at_300_K_eV": null}}, "bader_charges": {"method": "Bader's partition of r²SCAN's density in our DFT code, on VASP's structures and spins, in units of e. They are usually much smaller than formal charges.", "by_the_cell's_charge": {"+6": {"guest": 2.08, "atom_that_it_replaces": -1.36, "nearest_neighbours": [{"element": "O", "count": 4, "mean_charge": -1.25, "in_the_perfect_crystal": -1.36}]}, "+4": {"guest": 1.0, "atom_that_it_replaces": -1.36, "nearest_neighbours": [{"element": "O", "count": 3, "mean_charge": -1.25, "in_the_perfect_crystal": -1.36}]}, "+3": {"guest": 0.5, "atom_that_it_replaces": -1.36, "nearest_neighbours": [{"element": "O", "count": 2, "mean_charge": -1.27, "in_the_perfect_crystal": -1.35}]}, "+1": {"guest": -0.57, "atom_that_it_replaces": -1.36, "nearest_neighbours": [{"element": "O", "count": 1, "mean_charge": -1.24, "in_the_perfect_crystal": -1.37}]}, "−1": {"guest": -1.52, "atom_that_it_replaces": -1.36, "nearest_neighbours": [{"element": "Hf", "count": 2, "in_the_perfect_crystal": 2.74}, {"element": "Zr", "count": 2, "mean_charge": 2.56, "in_the_perfect_crystal": 2.69}, {"element": "O", "count": 2, "mean_charge": -1.35, "in_the_perfect_crystal": -1.37}]}, "−2": {"guest": -1.84, "atom_that_it_replaces": -1.36, "nearest_neighbours": [{"element": "Hf", "count": 2, "mean_charge": 2.6, "in_the_perfect_crystal": 2.74}, {"element": "Zr", "count": 2, "mean_charge": 2.5, "in_the_perfect_crystal": 2.69}]}}}, "second_code": {"method": "Our DFT code repeated the stable states in r²SCAN as single points on VASP's structures and spins, with its own PAW files and its own energies of the elements. It then searched each for a lower electronic state, with the spin free and the atoms held. The structures, the band edges, any change in a larger supercell and any hydrogen-like estimate are taken from the first calculation, so those aren't checked.", "levels_above_valence_band": {"(+6/+4)": {"VASP_eV": 2.22, "dft_eV": 2.3, "difference_as_percent_of_the_gap": 1.4}, "(+4/+3)": {"VASP_eV": 2.66, "dft_eV": 2.68, "difference_as_percent_of_the_gap": 0.3}, "(+3/+1)": {"VASP_eV": 2.79, "dft_eV": 2.84, "difference_as_percent_of_the_gap": 0.9}, "(−1/−2)": {"VASP_eV": 2.96, "dft_eV": 2.95, "difference_as_percent_of_the_gap": -0.1}}, "search_by_charge": {"+6": "It found no state more than 0.05 eV lower.", "+4": "It found no state more than 0.05 eV lower.", "+3": "It found no state more than 0.05 eV lower.", "+1": "It found no state more than 0.05 eV lower.", "−1": "It found no state more than 0.05 eV lower.", "−2": "It found no state more than 0.05 eV lower."}}, "g0w0": {"method": "Our DFT code ran G₀W₀ from r²SCAN, without spin–orbit coupling, on the host's own cell, with a k-mesh of 3×3×3, and on the defect's closed shells, with the supercell's 96 sites and one k-point. A closed shell's quasiparticle gives the level with the atoms held, and our own code corrects that for the cell's size, taking its charge as a point. VASP's energy of the relaxation that follows is added where an electron leaves, and subtracted where one arrives. A level that takes several electrons at once is the mean of its steps. These levels weren't converged in the cell's size or checked against measurements, and a d or f level can depend strongly on the functional from which G₀W₀ starts.", "host's_gap_eV": 6.01, "levels": {"(+6/+4)": {"r²SCAN's_level_as_percent_of_HSE06's_gap": 39, "G₀W₀'s_level_above_its_valence_band_eV": 2.34, "as_percent_of_its_gap": 39, "steps": [{"from_charge": 6, "to_charge": 5, "G₀W₀'s_level_with_the_atoms_held_eV": 4.96, "r²SCAN's_relaxation_energy_eV": 2.01, "change_in_a_larger_supercell_eV": 0.16}, {"from_charge": 4, "to_charge": 5, "G₀W₀'s_level_with_the_atoms_held_eV": 0.35, "r²SCAN's_relaxation_energy_eV": 1.35, "change_in_a_larger_supercell_eV": -0.14}]}, "(+4/+3)": {"r²SCAN's_level_as_percent_of_HSE06's_gap": 47, "no_value_in_G₀W₀": "Some of the charge went to a band."}, "(+3/+1)": {"r²SCAN's_level_as_percent_of_HSE06's_gap": 49, "G₀W₀'s_level_above_its_valence_band_eV": 2.97, "as_percent_of_its_gap": 49, "steps": [{"from_charge": 2, "to_charge": 3, "G₀W₀'s_level_with_the_atoms_held_eV": 1.57, "r²SCAN's_relaxation_energy_eV": 1.31, "change_in_a_larger_supercell_eV": 0.04}, {"from_charge": 2, "to_charge": 1, "G₀W₀'s_level_with_the_atoms_held_eV": 5.51, "r²SCAN's_relaxation_energy_eV": 2.46, "change_in_a_larger_supercell_eV": -0.04}]}, "(−1/−2)": {"r²SCAN's_level_as_percent_of_HSE06's_gap": 52, "G₀W₀'s_level_above_its_valence_band_eV": 3.01, "as_percent_of_its_gap": 50, "steps": [{"from_charge": -2, "to_charge": -1, "G₀W₀'s_level_with_the_atoms_held_eV": 2.09, "r²SCAN's_relaxation_energy_eV": 0.92}]}}}}, "HSE06": {"method": {"name": "HSE06 supercell at one k-point, with the atoms relaxed from where r²SCAN left them after a search in PBEsol, and corrected for its size, with r²SCAN's changes of energy in a larger supercell of 192 atoms", "program": "Our DFT code, after the semilocal runs in VASP 6.6.1, with our own scripts for the search, the relaxations and the size correction", "known_error": "As it's run here, against 18 measured levels of s and p elements on a site (13 in Si or Ge), this method was 0.08 eV off on average, or 9% of the gap (36% at worst), and mostly too high, where guessing mid-gap is 32% off. That passed our mark. The tests of the method as it's run here weren't blind: the calculation, and our rules for which values count, were refined after results on those cases had been seen, though nothing was fitted to them."}, "values": {"host_band_gap_eV": 5.74, "stable_charges": null, "transition_levels": [{"charges": "+6/+4", "above_valence_band_eV": 2.46, "below_conduction_band_eV": 3.27}, {"charges": "+4/+3", "above_valence_band_eV": 2.95, "below_conduction_band_eV": 2.78}, {"charges": "+3/+1", "above_valence_band_eV": 2.96, "below_conduction_band_eV": 2.78}, {"charges": "+1/-2", "above_valence_band_eV": null, "below_conduction_band_eV": null}]}}, "DD-RSH-CAM": {"method": {"name": "DD-RSH-CAM supercell at one k-point, with the atoms relaxed from where r²SCAN left them after a search in PBEsol, and corrected for its size, with r²SCAN's changes of energy in a larger supercell of 192 atoms", "program": "Our DFT code, after the semilocal runs in VASP 6.6.1, with our own scripts for the search, the relaxations and the size correction", "known_error": "As it's run here, against 16 measured levels of s and p elements on a site (13 in Si or Ge), this method was 0.10 eV off on average, or 10% of the gap (42% at worst), and mostly too high, where guessing mid-gap is 31% off. That passed our mark. It gave no value for 2 more. The tests of the method as it's run here weren't blind: the calculation, and our rules for which values count, were refined after results on those cases had been seen, though nothing was fitted to them."}, "values": {"host_band_gap_eV": 6.72, "stable_charges": null, "transition_levels": [{"charges": "+6/+4", "above_valence_band_eV": 3.26, "below_conduction_band_eV": 3.46}, {"charges": "+4/+3", "above_valence_band_eV": 3.65, "below_conduction_band_eV": 3.07}, {"charges": "+3/+1", "above_valence_band_eV": 3.67, "below_conduction_band_eV": 3.05}, {"charges": "+1/-2", "above_valence_band_eV": null, "below_conduction_band_eV": null}]}}}, "explaining_quantities": {"about": "These are for the first supercell, and the charges that came out stable, except those whose energy is only an estimate. Each functional relaxes from the last one's structure, and stops once it's predicted to gain under 8 meV more (16 in r²SCAN, after its first step), so distances may be a few hundredths of an Å off its own minimum, or still the last one's. One k-point can split bonds that should be equal, by as much as 6% for a soft centre in a narrow gap, and so a splitting of that size doesn't show a real distortion. A guest's move off its site may be false too. Orbitals are Kohn–Sham ones at the supercell's one k-point, which misses the band edges, and count from that functional's own valence-band top with no correction for the cell's charge, so they aren't transition levels. The nearest atoms needn't all be bonded.", "host_band_edges_on_r²SCAN's_structure_with_the_mean_potentials_aligned": {"r²SCAN": {"valence_band_top_eV": 0.0, "conduction_band_bottom_eV": 4.57}, "HSE06": {"valence_band_top_eV": -0.73, "conduction_band_bottom_eV": 4.98}}, "host_static_permittivity_in_r²SCAN_principal_values": [20.5, 24.6, 25.8], "r²SCAN": {"moments_and_shares": "within VASP's atomic spheres", "nearest_atoms_of_the_replaced_atom_Å": {"Zr": [2.14, 2.14], "Hf": [2.23, 2.25], "O": [2.54, 2.55, 2.55, 2.63]}, "by_charge": {"+6": {"is_settled": false, "nearest_atoms_Å": {"O": [1.38, 1.4, 1.41, 1.41, 2.65, 2.67], "Hf": [2.71, 2.72]}, "guest_off_its_site_Å": 1.87, "largest_move_of_a_host_atom_Å": 1.07, "the_cell's_moment_μB": 0, "highest_filled_orbital": {"eV": -0.17, "percent_on_the_guest": 0}, "lowest_empty_orbital": {"eV": 4.36, "percent_on_the_guest": 0}}, "+4": {"is_settled": false, "nearest_atoms_Å": {"O": [1.42, 1.45, 1.46, 2.75, 2.86], "Zr": [2.23], "Hf": [2.58]}, "guest_off_its_site_Å": 1.43, "largest_move_of_a_host_atom_Å": 1.11, "the_cell's_moment_μB": 0, "highest_filled_orbital": {"eV": 0.95, "percent_on_the_guest": 28}, "lowest_empty_orbital": {"eV": 4.38, "percent_on_the_guest": 0}}, "+3": {"is_settled": false, "nearest_atoms_Å": {"O": [1.4, 1.4, 2.69, 2.7, 2.89], "Zr": [2.27, 2.78], "Hf": [2.38]}, "guest_off_its_site_Å": 1.51, "largest_move_of_a_host_atom_Å": 0.35, "the_cell's_moment_μB": 1, "moment_on_the_guest_μB": 0.35, "highest_filled_orbital": {"eV": 1.51, "percent_on_the_guest": 35}, "lowest_empty_orbital": {"eV": 3.2, "percent_on_the_guest": 28}}, "+1": {"is_settled": false, "no_atom_moved_in_this_functional": true, "nearest_atoms_Å": {"O": [1.43, 2.57, 2.71, 2.77], "Hf": [2.23, 2.51], "Zr": [2.26, 2.34]}, "guest_off_its_site_Å": 0.45, "largest_move_of_a_host_atom_Å": 0.69, "the_cell's_moment_μB": 1, "moment_on_the_guest_μB": 0.35, "highest_filled_orbital": {"eV": 1.56, "percent_on_the_guest": 39}, "lowest_empty_orbital": {"eV": 3.3, "percent_on_the_guest": 29}}, "-1": {"is_settled": false, "no_atom_moved_in_this_functional": true, "nearest_atoms_Å": {"Zr": [2.14, 2.19], "Hf": [2.22], "O": [2.53, 2.54, 2.68, 2.71]}, "guest_off_its_site_Å": 0.09, "largest_move_of_a_host_atom_Å": 0.13, "the_cell's_moment_μB": 1, "moment_on_the_guest_μB": 0.36, "highest_filled_orbital": {"eV": 1.48, "percent_on_the_guest": 36}, "lowest_empty_orbital": {"eV": 2.68, "percent_on_the_guest": 31}}, "-2": {"is_settled": false, "no_atom_moved_in_this_functional": true, "nearest_atoms_Å": {"Zr": [2.08, 2.1], "Hf": [2.14, 2.14], "O": [2.62, 2.65, 2.71]}, "guest_off_its_site_Å": 0.04, "largest_move_of_a_host_atom_Å": 0.12, "the_cell's_moment_μB": 0, "highest_filled_orbital": {"eV": 1.56, "percent_on_the_guest": 34}, "lowest_empty_orbital": {"eV": 4.63, "percent_on_the_guest": 0}}}}, "HSE06": {"moments_and_shares": "Hirshfeld's and Voronoi's, in our DFT code", "nearest_atoms_of_the_replaced_atom_Å": {"Zr": [2.13, 2.14], "Hf": [2.23, 2.26], "O": [2.53, 2.54, 2.55, 2.65]}, "by_charge": {"+6": {"is_settled": false, "nearest_atoms_Å": {"O": [1.37, 1.39, 1.39, 1.4, 2.65, 2.67], "Hf": [2.71, 2.72]}, "guest_off_its_site_Å": 1.88, "largest_move_of_a_host_atom_Å": 1.1, "the_cell's_moment_μB": 0, "highest_filled_orbital": {"eV": -0.15, "percent_on_the_guest": 0}, "lowest_empty_orbital": {"eV": 5.6, "percent_on_the_guest": 0}}, "+4": {"is_settled": false, "nearest_atoms_Å": {"O": [1.41, 1.43, 1.46, 2.74, 2.86], "Zr": [2.22, 2.79], "Hf": [2.59]}, "guest_off_its_site_Å": 1.44, "largest_move_of_a_host_atom_Å": 1.13, "the_cell's_moment_μB": 0, "highest_filled_orbital": {"eV": 1.16, "percent_on_the_guest": 37}, "lowest_empty_orbital": {"eV": 5.59, "percent_on_the_guest": 1}}, "+3": {"is_settled": false, "nearest_atoms_Å": {"O": [1.39, 1.4, 2.69, 2.71, 2.88], "Zr": [2.26, 2.77], "Hf": [2.38]}, "guest_off_its_site_Å": 1.53, "largest_move_of_a_host_atom_Å": 0.35, "the_cell's_moment_μB": 1, "moment_on_the_guest_μB": 0.45, "highest_filled_orbital": {"eV": 1.82, "percent_on_the_guest": 44}, "lowest_empty_orbital": {"eV": 4.29, "percent_on_the_guest": 39}}, "+1": {"is_settled": false, "nearest_atoms_Å": {"O": [1.42, 2.57, 2.72, 2.78], "Hf": [2.23, 2.53], "Zr": [2.24, 2.34]}, "guest_off_its_site_Å": 0.45, "largest_move_of_a_host_atom_Å": 0.69, "the_cell's_moment_μB": 1, "moment_on_the_guest_μB": 0.5, "highest_filled_orbital": {"eV": 1.8, "percent_on_the_guest": 49}, "lowest_empty_orbital": {"eV": 4.34, "percent_on_the_guest": 42}}, "-2": {"is_settled": false, "nearest_atoms_Å": {"Zr": [2.06, 2.08], "Hf": [2.14, 2.14], "O": [2.63, 2.63, 2.66, 2.72]}, "guest_off_its_site_Å": 0.04, "largest_move_of_a_host_atom_Å": 0.13, "the_cell's_moment_μB": 0, "highest_filled_orbital": {"eV": 1.72, "percent_on_the_guest": 50}, "lowest_empty_orbital": {"eV": 5.8, "percent_on_the_guest": 0}}}}, "DD-RSH-CAM": {"moments_and_shares": "Hirshfeld's and Voronoi's, in our DFT code", "nearest_atoms_of_the_replaced_atom_Å": {"Zr": [2.12, 2.12], "Hf": [2.24, 2.29], "O": [2.53, 2.55, 2.55, 2.65]}, "by_charge": {"+6": {"is_settled": false, "nearest_atoms_Å": {"O": [1.35, 1.37, 1.37, 1.41, 2.66, 2.67], "Hf": [2.71, 2.71]}, "guest_off_its_site_Å": 1.9, "largest_move_of_a_host_atom_Å": 1.1, "the_cell's_moment_μB": 0, "highest_filled_orbital": {"eV": -0.16, "percent_on_the_guest": 0}, "lowest_empty_orbital": {"eV": 6.58, "percent_on_the_guest": 0}}, "+4": {"is_settled": false, "nearest_atoms_Å": {"O": [1.4, 1.43, 1.44, 2.75, 2.87], "Zr": [2.21, 2.8], "Hf": [2.59]}, "guest_off_its_site_Å": 1.44, "largest_move_of_a_host_atom_Å": 1.17, "the_cell's_moment_μB": 0, "highest_filled_orbital": {"eV": 1.48, "percent_on_the_guest": 39}, "lowest_empty_orbital": {"eV": 6.58, "percent_on_the_guest": 1}}, "+3": {"is_settled": false, "nearest_atoms_Å": {"O": [1.38, 1.38, 2.71, 2.74, 2.9], "Zr": [2.26, 2.76], "Hf": [2.39]}, "guest_off_its_site_Å": 1.56, "largest_move_of_a_host_atom_Å": 0.37, "the_cell's_moment_μB": 1, "moment_on_the_guest_μB": 0.46, "highest_filled_orbital": {"eV": 2.1, "percent_on_the_guest": 46}, "lowest_empty_orbital": {"eV": 5.38, "percent_on_the_guest": 38}}, "+1": {"is_settled": false, "nearest_atoms_Å": {"O": [1.42, 2.57, 2.75, 2.77], "Hf": [2.24, 2.53], "Zr": [2.24, 2.35]}, "guest_off_its_site_Å": 0.45, "largest_move_of_a_host_atom_Å": 0.69, "the_cell's_moment_μB": 1, "moment_on_the_guest_μB": 0.51, "highest_filled_orbital": {"eV": 2.04, "percent_on_the_guest": 51}, "lowest_empty_orbital": {"eV": 5.42, "percent_on_the_guest": 41}}, "-2": {"is_settled": false, "nearest_atoms_Å": {"Zr": [2.07, 2.09], "Hf": [2.15, 2.16], "O": [2.63, 2.64, 2.67, 2.72]}, "guest_off_its_site_Å": 0.06, "largest_move_of_a_host_atom_Å": 0.13, "the_cell's_moment_μB": 0, "highest_filled_orbital": {"eV": 2.08, "percent_on_the_guest": 52}, "lowest_empty_orbital": {"eV": 6.8, "percent_on_the_guest": 1}}}}}, "structure": {"host": {"relaxed_in": "r²SCAN", "relaxed_by": "our DFT code", "cell": {"a": 5.051, "b": 5.078, "c": 5.266, "beta": 90.03}, "sites": [["Hf", "2a", 0.2324, 0, 0.032], ["Zr", "2a", 0.234, 0.501, 0.4687], ["O", "2a", 0.0368, 0.2497, 0.7328], ["O", "2a", 0.0386, 0.7501, 0.7708], ["O", "2a", 0.428, 0.1385, 0.3663], ["O", "2a", 0.4337, 0.6431, 0.1328]], "starting_structure": "an ordered model of a disordered alloy, made by putting other elements into a structure from the Materials Project or the Crystallography Open Database and relaxing it with the learned potential PET-OMat"}, "defect_in_r²SCAN": {"supercell_vectors_Å": [[-0.005, 0.0, 10.532], [10.099, 0.0, 5.265], [-0.002, 10.155, 5.266]], "the_16_nearest_atoms_from_the_guest_by_charge_Å": {"+6, not settled": [["O", 0.77, -0.9, -0.71], ["O", -0.79, 0.82, -0.82], ["O", -0.89, -0.75, 0.79], ["O", 0.85, 0.83, 0.77], ["O", -1.34, 1.53, 1.7], ["O", 1.69, 1.15, -1.71], ["Hf", 0.17, -2.68, 0.38], ["Hf", -2.7, 0.23, 0.19], ["O", 1.03, -1.58, 1.98], ["Hf", 2.79, 0.36, -0.08], ["Zr", -0.01, 0.19, 2.84], ["Zr", 0.19, 0.32, -2.85], ["Hf", -0.08, 2.86, 0.4], ["O", -3.32, -1.41, -0.8], ["O", -1.19, -3.43, -0.98], ["O", 1.13, -1.39, -3.36]], "+4, not settled": [["O", -0.87, -1.07, 0.33], ["O", 0.65, -0.2, -1.28], ["O", 1.09, -0.06, 0.97], ["Zr", -0.27, 1.95, -1.05], ["Hf", -0.26, -0.98, 2.38], ["O", -1.63, 0.48, -2.16], ["Zr", 2.57, -0.88, -0.66], ["O", 1.44, 2.47, -0.05], ["O", 1.5, -2.66, -0.05], ["Zr", -2.86, -1.0, -0.83], ["O", -1.3, 2.88, 0.64], ["O", -1.55, -2.13, -2.0], ["Hf", -0.31, -0.81, -3.26], ["O", -1.61, 0.46, 3.0], ["Hf", 2.4, 1.8, 1.69], ["Zr", -0.16, -3.38, -0.99]], "+3, not settled": [["O", 1.06, -0.12, 0.9], ["O", 0.49, -0.26, -1.28], ["Zr", -0.41, 1.87, -1.21], ["Hf", -0.48, -1.11, 2.05], ["O", -1.5, -2.16, 0.55], ["O", 1.3, 2.35, -0.2], ["Zr", 2.46, -1.02, -0.82], ["O", -1.76, 0.38, -2.26], ["O", 1.28, -2.7, -0.17], ["O", -1.43, 2.78, 0.49], ["Zr", -2.91, -1.05, -0.84], ["Hf", 2.3, 1.7, 1.56], ["O", -1.76, 0.34, 2.81], ["O", 0.6, 2.37, 2.42], ["O", -1.76, -2.21, -2.14], ["Hf", -0.49, -0.95, -3.41]], "+1, not settled": [["O", 0.01, -1.42, 0.07], ["Hf", 1.05, -0.78, 1.81], ["Zr", -1.62, -0.9, -1.3], ["Zr", 0.89, 1.65, -1.4], ["Hf", -1.49, 1.6, 1.24], ["O", -2.48, -0.13, 0.65], ["O", 1.88, -0.16, -1.94], ["O", -0.46, 0.45, 2.69], ["O", 2.68, -0.15, 0.77], ["O", -0.49, 0.42, -2.73], ["O", -0.09, 2.83, 0.22], ["O", -0.4, -2.14, -2.51], ["O", -2.46, 2.41, -0.5], ["O", -0.44, -2.11, 2.77], ["O", 2.61, 2.38, -0.51], ["O", -2.35, -2.74, -0.5]], "-1, not settled": [["Zr", 0.91, 1.28, -1.45], ["Zr", -1.45, -1.22, -1.1], ["Hf", 0.9, -1.24, 1.59], ["Hf", -1.43, 1.21, 1.19], ["O", -0.05, -2.52, 0.17], ["O", -0.07, 2.53, 0.17], ["O", -2.55, -0.51, 0.66], ["O", -0.51, 0.01, 2.67], ["O", -0.45, 0.01, -2.74], ["O", 2.68, -0.61, 0.73], ["O", 1.93, -0.58, -2.0], ["O", -2.46, 2.03, -0.53], ["O", 2.65, 1.95, -0.55], ["O", 1.94, 2.01, 2.07], ["O", -0.44, -2.53, -2.5], ["O", -0.48, 2.56, -2.51]], "-2, not settled": [["Zr", 0.92, 1.26, -1.37], ["Zr", -1.34, -1.23, -1.05], ["Hf", -1.31, 1.24, 1.15], ["Hf", 0.91, -1.22, 1.51], ["O", 0.0, -2.62, 0.18], ["O", -2.52, -0.48, 0.65], ["O", -0.03, 2.65, 0.17], ["O", -0.47, 0.02, 2.67], ["O", -0.38, 0.01, -2.74], ["O", 2.72, -0.59, 0.7], ["O", 2.01, -0.57, -2.01], ["O", -2.41, 2.07, -0.52], ["O", 2.7, 1.97, -0.54], ["O", 2.01, 2.04, 2.07], ["O", -0.36, -2.53, -2.5], ["O", -0.43, 2.56, -2.49]]}}}, "notes": {"on all the methods": ["Charges from +6 to −2 were calculated, in a supercell of 96 atoms whose images lie 10.5 Å apart. There, at one mean-value k-point, away from Γ, VASP relaxed 332 defect structures with PBEsol, and then, with r²SCAN, the best at each charge that the defect held. A relaxation stops, often at its first step in the second functional, once it is predicted to gain under 4 meV more in the first or 8 meV in the second (16 after its first step), and that gain is counted. One that runs out of steps may have up to 50 meV left. The size correction (after Kumagai and Oba) uses a static permittivity of 20 to 26 by axis. Of the structures in PBEsol, 100 began from random distortions on the reported site, at charges of +6, +5, +4, +3, +2, +1, 0, −1 and −2, and three of these came to no usable end. Where PBEsol left other forms near the best there, the lowest few were relaxed in r²SCAN too. Last, 15 in PBEsol began from the best structure of a nearby charge. That stage, with its finds carried to nearby charges, lowered the first supercell's own state by 0.21 eV at +6 and 0.29 eV at +3. Each of three sites of O had its own search through the charges. The numbers here are for the site O1, on which the defect costs least in r²SCAN, to within 0.05 eV, at a charge of +1. Of the four sites that O has, only three were calculated.", "At a charge of +6 at least one starting structure didn't settle, or moved atoms too far out for this cell, and is left out. At a charge of +6 the correction for the cell's size is 2.8 eV. It takes the charge as a point, and hasn't been tested here at so high a charge, so what rests on that state is less sure than usual.", "The levels on the other sites are only for information, and are from r²SCAN's energies in the first supercell, counted from HSE06's valence-band top.", "Only the nearest neighbours are listed, so longer bonds may be left out.", "An element's sites are numbered in the order in which the structure lists them.", "Every value leaves out spin–orbit coupling, which in r²SCAN narrows the host's gap by 0.03 eV (1%).", "The host was relaxed with its symmetry kept. On a coarser k-mesh that both codes took, VASP's gap with the supercell's PAW files differs from our DFT code's in HSE06 by −0.027 eV (−0.5%), and in DD-RSH-CAM by −0.045 eV (−0.7%). The conduction-band bottom is set by our DFT code's gap, so depths below it from VASP's cells would change by as much against VASP's own.", "DD-RSH-CAM's share of exact exchange comes from the electronic permittivity in r²SCAN, and wasn't made self-consistent. Fitted to the screening in the random-phase approximation on r²SCAN's bands, its inverse range is 1.51 Å⁻¹.", "The search can still miss a lower structure. In 91 settled defects of a random sample, twelve further random starting structures at each charge that they held lowered the least energy at some Fermi level by over 0.1 eV in 11, in r²SCAN's first supercell. The median of those falls was 0.4 eV (17% of the gap), and the largest 1.9 eV. Counting unstable charges too, 27 of 424 states fell by over 0.1 eV. This record's values include no such further random structures.", "At a charge of +6 and +3, the stage with random starts replaced the search's earlier state, for a gain of under 0.5 eV. That earlier state didn't go on to any larger supercell or hybrid, where it could be the lower. ", "To scale any error here, 0.1 eV is 1.8% of this crystal's gap in HSE06. The tests and other runs of ours that the methods' notes cite mostly used earlier builds of the programs."], "on r²SCAN": ["Aligned by the mean electrostatic potential, HSE06's valence-band top lies 0.73 eV below r²SCAN's, and its conduction-band bottom 0.41 eV above r²SCAN's, whose gap is 4.57 eV with the supercell's settings. Unless it is said below, a deep level stays put while those edges move, so its depth changes by that edge's shift.", "With r²SCAN, VASP also relaxed the states that are stable or nearly so in a larger supercell, of 192 atoms whose images lie 14.3 Å apart, and corrected them likewise. That changed their energies by +0.12 eV at +6, +0.27 eV at +5, +0.13 eV at +4, +0.03 eV at +3, +0.07 eV at +2, +0.03 eV at +1, −0.02 eV at 0, −0.01 eV at −1 and −0.01 eV at −2. The results include those changes, while the structures and the relaxation that follows a capture are the first cell's. Any other charge takes the change of the nearest one that was repeated. Not all of that is settled.", "The level (+6/+4) takes more than one electron at once (negative U), and there the charge +5 lies 0.62 eV higher. The level (+3/+1) takes more than one electron at once, but there the charge +2 lies 0.09 eV higher, so near that a negative U isn't shown.", "At a charge of −2, it has 2 Zr at 2.09 Å, 2 Hf at 2.14 Å and 3 O at 2.62 to 2.65 Å, where O had 2 Zr at 2.14 Å, 2 Hf at 2.24 Å and 3 O at 2.54 Å. At a charge of −1, with one unpaired electron and 51% of the atoms' spin on one C, it has 2 Zr at 2.14 to 2.19 Å, 2 Hf at 2.22 Å and 3 O at 2.53 to 2.68 Å, where O had 2 Zr at 2.14 Å, 2 Hf at 2.24 Å and 3 O at 2.54 Å. At a charge of +1, with one unpaired electron and 50% of the atoms' spin on one C, it has 2 O at 1.43 to 2.57 Å, 1 Hf at 2.23 Å and 1 Zr at 2.26 Å, where O had 2 Zr at 2.14 Å, 2 Hf at 2.24 Å and 3 O at 2.54 Å (of which 1 Hf is now 2.51 Å away, 1 Zr is now 2.34 Å away and 1 O is now 2.84 Å away), and lies 0.4 Å off the site. At a charge of +3, with one unpaired electron and 48% of the atoms' spin on one C, it has 3 O at 1.40 to 2.69 Å, 1 Zr at 2.27 Å and 1 Hf at 2.38 Å, where O had 2 Zr at 2.14 Å, 2 Hf at 2.24 Å and 3 O at 2.54 Å (of which 1 Hf is now 3.70 Å away, 1 Zr is now 3.20 Å away and 2 O are now 3.16 to 3.76 Å away), and lies 1.5 Å off the site. At a charge of +4, it has 3 O at 1.42 to 1.46 Å and 1 Zr at 2.23 Å, where O had 2 Zr at 2.14 Å, 2 Hf at 2.24 Å and 3 O at 2.54 Å (of which 2 Hf are now 2.58 to 3.70 Å away, 1 Zr is now 3.15 Å away and 2 O are now 3.22 to 3.66 Å away), and lies 1.4 Å off the site, and one O atom has moved 1.1 Å towards the defect's site.", "At a charge of +2 it or the atoms near it can rearrange, but the best such structure that was found misses being stable by 0.09 eV where it comes nearest: it has 2 O at 1.47 Å, 1 Hf at 2.28 Å and 1 Zr at 2.32 Å, where O had 2 Zr at 2.14 Å, 2 Hf at 2.24 Å and 3 O at 2.54 Å (of which 1 Hf is now 3.38 Å away, 1 Zr is now 2.35 Å away and 2 O are now 3.07 to 3.27 Å away), and lies 1.1 Å off the site.", "These energies put the crystal 19 meV per atom above its competing phases of other formulas, which is within the functional's error, so it is taken as level with them, which narrows the chemical potentials' range or fixes them.", "At a charge of +2 the defect can capture a hole from the valence-band top, which frees 2.87 eV. The atoms then move, by 8.2 amu^½ Å in mass-weighted distance, and give 1.31 eV to phonons, so the emission peaks at 1.56 eV. Of that relaxation, 0.26 eV is the correction for the cell's size, mostly for the ions' polarisation beyond it. The motion and its forces are only those within the cell. Any error in HSE06's gap passes into these energies. So this capture's relaxation probably includes a step from one well to another, which one pair of parabolas doesn't describe, and no phonon energy, Huang–Rhys factor, barrier or width is given. This capture is at the level (+3/+2), 2.87 eV above the valence-band top and 2.83 eV below the conduction-band bottom. That isn't among the levels above, since the state at a charge of +2 misses being stable by 0.09 eV where it comes nearest. In that state, it has 2 O at 1.47 Å, 1 Hf at 2.28 Å and 1 Zr at 2.32 Å, where O had 2 Zr at 2.14 Å, 2 Hf at 2.24 Å and 3 O at 2.54 Å (of which 1 Hf is now 3.38 Å away, 1 Zr is now 2.35 Å away and 2 O are now 3.07 to 3.27 Å away), and lies 1.1 Å off the site. The hole is taken from its band's edge, though by this method it first traps itself in this crystal, by 0.58 eV, which would lower the zero-phonon line by as much. In our tests of an earlier version of this method in GaN, emission peaks were 0.15 to 0.9 eV too low, or 4 to 26% of its gap.", "The closed shell at a charge of 0 came out unstable beside a stable open one, from whose structure it may not have been started. So a lower form or spin of it may have been missed, and its energy and levels aren't settled. That charge may be the lowest in mid-gap, so the energy there isn't settled.", "These numbers aren't settled, and are only for information. The charges that came out stable are +6, +4, +3, +1, −1 and −2. With the Fermi level at the valence-band top, the formation energy came out at 4.72 eV at a charge of 0. Counted from the valence-band top, the runs put the level (+1/−1) at 2.94 eV. In mid-gap the formation energy came out at 4.35 eV.", "O₂ is taken as no richer than at 1000 K and 1 bar, and all else is at 0 K. With the Fermi level less than 1.86 eV above the valence-band top, or less than 0.54 eV below the conduction-band bottom, its energy is below zero, so it would form until it had pushed the Fermi level back.", "The size correction reaches 2.8 eV in the first supercell, so the energy at a charge of +6 and +5 is less sure. Its structure at a charge of +6 and 0 isn't described here, and may differ by bonds that are broken or made. HSE06 often makes so wide a gap too narrow, by a few tenths of an eV or, in the widest, by over 2 eV, so levels may lie further from one edge or both than is given, and one just inside the true gap may be missed. The edges' error also passes into the formation energies of charged states, and of those with a shallow or localised carrier.", "The chemical potentials rest on energies at 0 K in r²SCAN, by our DFT code, of the elements, the host and any competing phases, each relaxed within its symmetry and searched for lower magnetic states in small cells. Those phases were picked from lists of known and predicted crystals by earlier calculations and learned potentials' estimates, so one may have been missed. Unmeasured cells that seem to be only the host with a little of the guest weren't counted."], "on HSE06": ["Our DFT code then relaxed the perfect cell and nine of the defect's structures in HSE06, on the same lattice. The perfect cell's atoms moved by up to 0.02 Å, which gained 0.13 eV, and the defect's structures were given the same moves beforehand. The valence-band top and the gap of 5.74 eV are HSE06's by our DFT code for the crystal's own cell, whose atoms were relaxed likewise, but on a k-mesh and with its symmetry kept. That widened the gap by 0.03 eV.", "The study in r²SCAN has these doubts. The closed shell at a charge of 0 came out unstable beside a stable open one, from whose structure it may not have been started. So a lower form or spin of it may have been missed, and its energy and levels aren't settled. That charge may be the lowest in mid-gap, so the energy there isn't settled. The hybrid started only from its structures, so a level beside a charge of 0 isn't settled here either.", "At each structure's end our DFT code searched for a lower electronic state, with the net spin free. The atoms were held in that search, so it can miss a state that is lower only once they have moved. For the states that count it found none more than 0.03 eV lower.", "With r²SCAN, VASP also relaxed the states that are stable or nearly so in a larger supercell, of 192 atoms whose images lie 14.3 Å apart, and corrected them likewise. That changed their energies by +0.12 eV at +6, +0.27 eV at +5, +0.13 eV at +4, +0.03 eV at +3, +0.07 eV at +2, +0.03 eV at +1, −0.02 eV at 0, −0.01 eV at −1 and −0.01 eV at −2. HSE06 wasn't run in that cell, and its energies at those charges are given the same changes. Any other charge takes the change of the nearest one that was repeated.", "As the Fermi level rises through the gap, the defect's charge seems to go from +6 to +4, then +3, then +1, then −2. (+6/+4) lies 2.46 eV above the valence-band top and 3.27 eV below the conduction-band bottom. It takes more than one electron at once (negative U), and there the charge +5 lies 0.73 eV higher. (+4/+3) lies 2.95 eV above the valence-band top and 2.78 eV below the conduction-band bottom. (+3/+1) lies 2.96 eV above the valence-band top and 2.78 eV below the conduction-band bottom. It takes more than one electron at once, but there the charge +2 lies 0.04 eV higher, so near that a negative U isn't shown. (+1/−2) isn't settled, and came out 3.02 eV above the valence-band top and 2.72 eV below the conduction-band bottom. It takes more than one electron at once (negative U), and there the charge 0 lies 0.21 eV higher and −1 lies 0.11 eV higher.", "Counting from the valence-band top, the study from r²SCAN's energies, in HSE06's gap of 5.71 eV on r²SCAN's structure, has (+6/+4) at 2.22 eV; (+4/+3) at 2.66 eV; (+3/+1) at 2.79 eV; (+1/−1) at 2.94 eV; (−1/−2) at 2.96 eV. Not all of that study's levels are settled.", "At a charge of −2, it has 2 Zr at 2.07 Å, 2 Hf at 2.14 Å and 3 O at 2.63 to 2.66 Å, where O had 2 Zr at 2.13 Å, 2 Hf at 2.25 Å and 3 O at 2.54 Å. At a charge of +1, with one unpaired electron and 50% of the atoms' spin on one C, it has 2 O at 1.42 to 2.57 Å, 1 Hf at 2.23 Å and 1 Zr at 2.24 Å, where O had 2 Zr at 2.13 Å, 2 Hf at 2.25 Å and 3 O at 2.54 Å (of which 1 Hf is now 2.53 Å away, 1 Zr is now 2.34 Å away and 1 O is now 2.84 Å away), and lies 0.5 Å off the site. At a charge of +3, with one unpaired electron and 45% of the atoms' spin on one C, it has 3 O at 1.39 to 2.71 Å, 1 Zr at 2.26 Å and 1 Hf at 2.38 Å, where O had 2 Zr at 2.13 Å, 2 Hf at 2.25 Å and 3 O at 2.54 Å (of which 1 Hf is now 3.73 Å away, 1 Zr is now 3.24 Å away and 2 O are now 3.18 to 3.78 Å away), and lies 1.5 Å off the site. At a charge of +4, it has 3 O at 1.41 to 1.46 Å and 1 Zr at 2.22 Å, where O had 2 Zr at 2.13 Å, 2 Hf at 2.25 Å and 3 O at 2.54 Å (of which 2 Hf are now 2.59 to 3.71 Å away, 1 Zr is now 3.15 Å away and 2 O are now 3.22 to 3.66 Å away), and lies 1.4 Å off the site, and one O atom has moved 1.1 Å towards the defect's site. At a charge of +6, it has 4 O at 1.37 to 1.40 Å, where O had 2 Zr at 2.13 Å, 2 Hf at 2.25 Å and 3 O at 2.54 Å (of which 2 Hf are now 2.71 Å away, 2 Zr are now 2.86 to 4.45 Å away and 2 O are now 3.69 to 3.76 Å away), and lies 1.9 Å off the site, and 2 O atoms have moved 0.8 to 1.1 Å towards the defect's site.", "At a charge of +2 it can rearrange, but the best such structure that was found misses being stable by 0.04 eV where it comes nearest: it has 2 O at 1.47 Å, 1 Hf at 2.27 Å and 1 Zr at 2.30 Å, where O had 2 Zr at 2.13 Å, 2 Hf at 2.25 Å and 3 O at 2.54 Å (of which 1 Hf is now 3.38 Å away, 1 Zr is now 2.34 Å away and 2 O are now 3.05 to 3.26 Å away), and lies 1.1 Å off the site.", "The defect's own relaxation in HSE06 gained 0.08 eV at +6, 0.05 eV at +5, 0.04 eV at +4, 0.03 eV at +3, 0.01 eV at +2, 0.01 eV at +1, 0.01 eV at 0, 0.01 eV at −1 and 0.01 eV at −2.", "The following capture's numbers are only for information, and aren't settled, since one of its two states isn't counted as stable. At a charge of −2 the defect can capture a hole from the valence-band top, which frees 2.91 eV. The atoms then move, by 2.7 amu^½ Å in mass-weighted distance, and give 1.08 eV to phonons, so the emission peaks at 1.82 eV. Of that relaxation, 0.30 eV is the correction for the cell's size, mostly for the ions' polarisation beyond it. The motion and its forces are only those within the cell. By the forces that set off that motion, the phonons' mean energy is 58 meV, and so the Huang–Rhys factor is 19. That makes the band 0.59 eV wide at half its height in the cold, and 0.66 eV at 300 K. The two states' parabolas cross 0.77 eV up, which is the classical barrier to capture without light. Any error in HSE06's gap passes into these energies. This capture is at the level (−1/−2), 2.91 eV above the valence-band top and 2.83 eV below the conduction-band bottom. That isn't among the levels above, since the state at a charge of −1 misses being stable by 0.11 eV where it comes nearest. In that state, with one unpaired electron and 52% of the atoms' spin on one C, it has 2 Zr at 2.14 to 2.19 Å, 2 Hf at 2.22 Å and 3 O at 2.53 to 2.67 Å, where O had 2 Zr at 2.13 Å, 2 Hf at 2.25 Å and 3 O at 2.54 Å.", "HSE06 often makes so wide a gap too narrow, by a few tenths of an eV or, in the widest, by over 2 eV, so levels may lie further from one edge or both than is given, and one just inside the true gap may be missed."], "on DD-RSH-CAM": ["Our DFT code then relaxed the perfect cell and nine of the defect's structures in DD-RSH-CAM, on the same lattice. The perfect cell's atoms moved by up to 0.06 Å, which gained 0.25 eV, and the defect's structures were given the same moves beforehand. The valence-band top and the gap of 6.72 eV are DD-RSH-CAM's by our DFT code for the crystal's own cell, whose atoms were relaxed likewise, but on a k-mesh and with its symmetry kept. That widened the gap by 0.06 eV. DD-RSH-CAM's share of exact exchange falls from 100% at short range to 20% at long range, which is the inverse of the crystal's electronic permittivity, and is half way between at 0.3 Å. Where a band edge is made of d levels whose shell isn't full, DD-RSH-CAM's gap can be far too wide: by 1 to 3 eV in the monoxides from MnO to NiO (Liu et al., 2020, J. Phys.: Condens. Matter 32, 015502). In our tests it is 0.7 eV too wide in TiO₂, whose shell is empty, and in LiCoO₂, whose cobalt has no moment, it is 6.5 eV where HSE06 gives 4.2.", "The study in r²SCAN has these doubts. The closed shell at a charge of 0 came out unstable beside a stable open one, from whose structure it may not have been started. So a lower form or spin of it may have been missed, and its energy and levels aren't settled. That charge may be the lowest in mid-gap, so the energy there isn't settled. The hybrid started only from its structures, so a level beside a charge of 0 isn't settled here either.", "At each structure's end our DFT code searched for a lower electronic state, with the net spin free. The atoms were held in that search, so it can miss a state that is lower only once they have moved. For the states that count it found none more than 0.03 eV lower.", "With r²SCAN, VASP also relaxed the states that are stable or nearly so in a larger supercell, of 192 atoms whose images lie 14.3 Å apart, and corrected them likewise. That changed their energies by +0.12 eV at +6, +0.27 eV at +5, +0.13 eV at +4, +0.03 eV at +3, +0.07 eV at +2, +0.03 eV at +1, −0.02 eV at 0, −0.01 eV at −1 and −0.01 eV at −2. DD-RSH-CAM wasn't run in that cell, and its energies at those charges are given the same changes. Any other charge takes the change of the nearest one that was repeated.", "As the Fermi level rises through the gap, the defect's charge seems to go from +6 to +4, then +3, then +1, then −2. (+6/+4) lies 3.26 eV above the valence-band top and 3.46 eV below the conduction-band bottom. It takes more than one electron at once (negative U), and there the charge +5 lies 0.77 eV higher. (+4/+3) lies 3.65 eV above the valence-band top and 3.07 eV below the conduction-band bottom. (+3/+1) lies 3.67 eV above the valence-band top and 3.05 eV below the conduction-band bottom. It takes more than one electron at once (negative U), and there the charge +2 lies 0.15 eV higher. (+1/−2) isn't settled, and came out 3.69 eV above the valence-band top and 3.03 eV below the conduction-band bottom. It takes more than one electron at once (negative U), and there the charge 0 lies 0.23 eV higher and −1 lies 0.11 eV higher.", "Counting from the valence-band top, the study from r²SCAN's energies, in HSE06's gap of 5.7 eV, has (+6/+4) at 2.22 eV; (+4/+3) at 2.66 eV; (+3/+1) at 2.79 eV; (+1/−1) at 2.94 eV; (−1/−2) at 2.96 eV. That puts (+6/+4) 3.49 eV, (+4/+3) 3.04 eV, (+3/+1) 2.92 eV, (+1/−1) 2.77 eV and (−1/−2) 2.75 eV below HSE06's conduction-band bottom. Not all of that study's levels are settled.", "At a charge of −2, it has 2 Zr at 2.08 Å, 2 Hf at 2.16 Å and 3 O at 2.63 to 2.67 Å, where O had 2 Zr at 2.12 Å, 2 Hf at 2.24 to 2.30 Å and 3 O at 2.53 to 2.55 Å. At a charge of +1, with one unpaired electron and 51% of the atoms' spin on one C, it has 2 O at 1.42 to 2.57 Å, 1 Hf at 2.24 Å and 1 Zr at 2.24 Å, where O had 2 Zr at 2.12 Å, 2 Hf at 2.24 to 2.30 Å and 3 O at 2.53 to 2.55 Å (of which 1 Hf is now 2.53 Å away, 1 Zr is now 2.35 Å away and 1 O is now 2.84 Å away), and lies 0.5 Å off the site. At a charge of +3, with one unpaired electron and 46% of the atoms' spin on one C, it has 3 O at 1.38 to 2.74 Å, 1 Zr at 2.26 Å and 1 Hf at 2.39 Å, where O had 2 Zr at 2.12 Å, 2 Hf at 2.24 to 2.30 Å and 3 O at 2.53 to 2.55 Å (of which 1 Hf is now 3.74 Å away, 1 Zr is now 3.27 Å away and 2 O are now 3.19 to 3.80 Å away), and lies 1.6 Å off the site. At a charge of +6, it has 4 O at 1.35 to 1.41 Å, where O had 2 Zr at 2.12 Å, 2 Hf at 2.24 to 2.30 Å and 3 O at 2.53 to 2.55 Å (of which 2 Hf are now 2.71 Å away, 2 Zr are now 2.86 to 4.43 Å away and 2 O are now 3.69 to 3.77 Å away), and lies 1.9 Å off the site, and one O atom has moved 1.1 Å towards the defect's site.", "At a charge of +2 it can rearrange, but the best such structure that was found misses being stable by 0.15 eV where it comes nearest: it has 2 O at 1.44 to 1.48 Å, 1 Hf at 2.28 Å and 1 Zr at 2.31 Å, where O had 2 Zr at 2.12 Å, 2 Hf at 2.24 to 2.30 Å and 3 O at 2.53 to 2.55 Å (of which 1 Hf is now 3.37 Å away, 1 Zr is now 2.34 Å away and 2 O are now 3.06 to 3.26 Å away), and lies 1.1 Å off the site.", "The defect's own relaxation in DD-RSH-CAM gained 0.23 eV at +6, 0.21 eV at +5, 0.15 eV at +4, 0.08 eV at +3, 0.08 eV at +2, 0.03 eV at +1, 0.03 eV at 0, 0.02 eV at −1 and 0.02 eV at −2.", "The following capture's numbers are only for information, and aren't settled, since one of its two states isn't counted as stable. At a charge of +1 the defect can capture a hole from the valence-band top, which frees 3.52 eV. The atoms then move, by 5.6 amu^½ Å in mass-weighted distance, and give 1.57 eV to phonons, so the emission peaks at 1.94 eV. Of that relaxation, 0.32 eV is the correction for the cell's size, mostly for the ions' polarisation beyond it. The motion and its forces are only those within the cell. Any error in DD-RSH-CAM's gap passes into these energies. So this capture's relaxation probably includes a step from one well to another, which one pair of parabolas doesn't describe, and no phonon energy, Huang–Rhys factor, barrier or width is given. This capture is at the level (+2/+1), 3.52 eV above the valence-band top and 3.20 eV below the conduction-band bottom. That isn't among the levels above, since the state at a charge of +2 misses being stable by 0.15 eV where it comes nearest. In that state, it has 2 O at 1.44 to 1.48 Å, 1 Hf at 2.28 Å and 1 Zr at 2.31 Å, where O had 2 Zr at 2.12 Å, 2 Hf at 2.24 to 2.30 Å and 3 O at 2.53 to 2.55 Å (of which 1 Hf is now 3.37 Å away, 1 Zr is now 2.34 Å away and 2 O are now 3.06 to 3.26 Å away), and lies 1.1 Å off the site."]}, "run_times": ["HSE06 single point, with a search for lower states, in our DFT code, 2 runs (96 atoms): 1,530 to 4,858 s each on 8 vCPUs (Intel Xeon).", "HSE06 relaxation, with a search for lower states, in our DFT code, 10 runs (96 atoms): 1,096 to 3,165 s each on 8 vCPUs (AMD EPYC, Intel Xeon).", "HSE06 band edges of the host in our DFT code (12 atoms): 17 s on 16 vCPUs (AMD EPYC).", "HSE06 relaxation of the host's own cell in our DFT code (12 atoms): 60 s on 8 vCPUs (Intel Xeon).", "HSE06 band edges of the host in our DFT code (12 atoms): 54 s on 8 vCPUs (Intel Xeon).", "DD-RSH-CAM single point, with a search for lower states, in our DFT code, 2 runs (96 atoms): 859 to 2,117 s each on 8 vCPUs (Intel Xeon).", "DD-RSH-CAM relaxation, with a search for lower states, in our DFT code, 10 runs (96 atoms): 1,998 to 5,126 s each on 8 vCPUs (Intel Xeon).", "DD-RSH-CAM band edges of the host in our DFT code (12 atoms): 31 s on 16 vCPUs (AMD EPYC).", "DD-RSH-CAM relaxation of the host's own cell in our DFT code (12 atoms): 119 s on 8 vCPUs (AMD EPYC).", "DD-RSH-CAM band edges of the host in our DFT code (12 atoms): 67 s on 8 vCPUs (AMD EPYC).", "HSE06 single point of a reference in our DFT code, 2 runs (2 to 4 atoms): 10 to 24 s each on 8 vCPUs (AMD EPYC).", "r²SCAN single point, with a search for lower states, in our DFT code, 7 runs (96 atoms): 109 to 437 s each on 8 vCPUs (Intel Xeon).", "r²SCAN single point of a reference in our DFT code, 2 runs (2 to 4 atoms): 4 to 9 s each on 8 vCPUs (AMD EPYC).", "G₀W₀ of the host in our DFT code (12 atoms): 27 s on 16 vCPUs (AMD EPYC).", "G₀W₀ of a doped supercell in our DFT code, 4 runs (96 atoms): 82 to 167 s each on 16 vCPUs (Intel Xeon)."]}